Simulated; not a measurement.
{"material": "Ag(111) on NbO(110) (niobium monoxide structure)", "family": "metal films on metallic oxides", "design": {"metal": "Ag(111)", "substrate": "NbO(110)"}, "interface": "Ag(111) on NbO(110) (niobium monoxide structure)", "metal_structure": "fcc", "model": "A clean film on a clean face, at 0 K. It is strained to a common cell with at least six of its atoms to a layer, and never to a smaller one or a multiple of that, even where the two lattices match, so it usually meets the face at many different sites. The work of adhesion is the work to part them, or twice the metal's surface energy if that is less. The contact angle follows from it by the Young–Dupré equation.", "method": "r²SCAN+rVV10 with PAW at 450 eV, in the DFT code. The learned potential PET-MAD searched for the face's reconstruction and the film's placing, and DFT relaxed the lowest that it found, with the ceramic's lower half held and the film's outer layers rigid. There is no dipole correction. Each material's crystal and surface energy, and an insulator's band edges, were calculated once beforehand, and aren't among this design's timed runs.", "check_against_measurements": {"summary": "No measurement of wetting was found for these crystals, so the values are unchecked. On insulating oxides and halides, the same method's changes were 0.73 J/m² off, against 0.84 for predicting none.", "properties": {}}, "caution": "Some of these results are doubtful; see the notes after them.", "work_of_adhesion_J_per_m2": 2.06, "work_to_part_J_per_m2": 2.06, "work_to_part_before_sides_relax_J_per_m2": 2.17, "work_to_part_by_PET_MAD_J_per_m2": 1.62, "given_back_as_sides_relax_J_per_m2": {"film": 0.1, "ceramic": 0.01}, "contact_angle_degrees": 48, "metal_surface_energy_J_per_m2": 1.24, "ceramic_surface_energy_mean_of_both_faces_J_per_m2": 2.82, "first_layer_above_highest_ceramic_atom_angstrom": 2.3, "first_layer_to_nearest_ceramic_atom": {"Ag–Nb": {"least_angstrom": 2.69, "mean_angstrom": 3.1, "film_atoms": 11, "film_atoms_near_the_least": 5, "near_means_within_angstrom": 0.35}, "Ag–O": {"least_angstrom": 2.5, "mean_angstrom": 3.14, "film_atoms": 11, "film_atoms_near_the_least": 4, "near_means_within_angstrom": 0.35}}, "in_the_top_angstrom_of_a_cell_of_the_bare_face": "1 Nb and 1 O", "area_angstrom2": 75.1, "film_principal_strains": [0.0064, -0.0562], "angle_as_laid_between_film_shortest_in_plane_bond_and_face_shortest_repeat_degrees": 11.4, "k_mesh": [4, 3, 1], "crystals": ["NbO is indexed in Pm-3m, with a = 4.208 Å, as DFT relaxed it. It started from the Crystallography Open Database's entry 1010410, which PET-MAD relaxed first."], "structure_relaxed_by_PET_MAD": {"cell_angstrom": [[-5.952, 4.208, 0.0], [-5.952, -8.417, 0.0], [0.0, 0.0, 27.944]], "elements": ["Nb", "Nb", "Nb", "Nb", "Nb", "Nb", "O", "O", "O", "O", "O", "O", "Nb", "Nb", "Nb", "O", "O", "O", "Nb", "Nb", "Nb", "Nb", "Nb", "Nb", "O", "O", "O", "O", "O", "O", "Nb", "Nb", "Nb", "O", "O", "O", "Nb", "Nb", "Nb", "Nb", "Nb", "Nb", "O", "O", "O", "O", "O", "O", "Nb", "Nb", "Nb", "O", "O", "O", "Ag", "Ag", "Ag", "Ag", "Ag", "Ag", "Ag", "Ag", "Ag", "Ag", "Ag", "Ag", "Ag", "Ag", "Ag", "Ag", "Ag", "Ag", "Ag", "Ag", "Ag", "Ag", "Ag", "Ag", "Ag", "Ag", "Ag", "Ag", "Ag", "Ag", "Ag", "Ag", "Ag", "Ag", "Ag", "Ag", "Ag", "Ag", "Ag", "Ag", "Ag", "Ag", "Ag", "Ag"], "positions_angstrom": [[-4.476, -6.314, 5.609], [-4.476, 2.104, 5.609], [-4.476, -2.105, 5.609], [-7.428, -2.103, 5.612], [-7.428, -6.312, 5.612], [-7.428, 2.105, 5.612], [-7.453, -4.209, 5.503], [-1.502, -0.0, 5.503], [-7.453, -0.0, 5.503], [-10.401, -4.209, 5.5], [-4.45, -0.001, 5.5], [-4.45, -4.209, 5.5], [-8.928, -4.21, 6.93], [-2.976, -0.001, 6.93], [-8.928, -0.001, 6.93], [-5.951, -2.105, 7.029], [-5.951, -6.314, 7.029], [-5.951, 2.103, 7.029], [-7.44, -2.104, 8.488], [-7.44, -6.313, 8.488], [-1.488, -2.104, 8.488], [-4.464, -6.313, 8.488], [-4.464, 2.104, 8.488], [-4.464, -2.104, 8.488], [-10.416, -4.208, 8.488], [-4.464, -0.0, 8.488], [-4.464, -4.208, 8.488], [-7.44, -4.208, 8.488], [-1.488, -0.0, 8.488], [-7.44, -0.0, 8.488], [-5.95, -4.192, 9.973], [-0.002, -0.022, 9.975], [-5.951, -0.006, 9.979], [-8.932, -2.103, 9.959], [-2.972, 2.108, 9.965], [-2.978, -2.103, 9.97], [-10.36, -2.105, 11.581], [-4.434, 2.12, 11.572], [-4.421, -2.106, 11.59], [-7.472, -2.111, 11.564], [-7.501, -6.299, 11.591], [-1.541, -2.089, 11.587], [-7.4, -4.204, 11.48], [-1.432, 0.011, 11.498], [-7.402, 0.008, 11.482], [-10.474, -4.203, 11.499], [-4.514, 0.002, 11.5], [-4.528, -4.206, 11.508], [-8.929, -4.196, 12.864], [-2.983, 0.057, 12.832], [-8.92, -0.049, 12.824], [-5.962, -2.062, 12.772], [-5.949, -6.298, 12.747], [-5.957, 2.069, 12.766], [-8.474, -0.536, 15.446], [-11.71, 2.916, 15.159], [-9.02, 2.13, 14.776], [-10.576, -2.459, 14.926], [-7.907, -3.203, 15.279], [-11.167, 0.224, 15.169], [-12.822, -4.337, 15.212], [-10.139, -5.15, 15.248], [-13.42, -1.686, 14.92], [-12.294, -7.046, 15.131], [-15.541, -3.61, 15.42], [-9.673, 0.645, 17.682], [-6.922, -0.115, 17.69], [-10.203, 3.296, 17.678], [-11.836, -1.28, 17.504], [-9.148, -2.058, 17.711], [-12.369, 1.409, 17.66], [-13.959, -3.18, 17.7], [-11.276, -3.936, 17.608], [-14.517, -0.525, 17.653], [-13.479, -5.878, 17.557], [-10.764, -6.616, 17.695], [-10.822, 1.82, 20.092], [-8.117, 1.055, 20.092], [-5.412, 0.29, 20.092], [-12.987, -0.092, 20.092], [-10.281, -0.858, 20.092], [-7.576, -1.623, 20.092], [-15.151, -2.005, 20.092], [-12.446, -2.771, 20.092], [-9.74, -3.536, 20.092], [-14.61, -4.684, 20.092], [-11.905, -5.449, 20.092], [-8.658, -0.475, 22.444], [-11.905, 2.968, 22.444], [-9.199, 2.203, 22.444], [-10.822, -2.388, 22.444], [-8.117, -3.153, 22.444], [-11.364, 0.29, 22.444], [-12.987, -4.301, 22.444], [-10.281, -5.066, 22.444], [-13.528, -1.623, 22.444], [-12.446, -6.979, 22.444], [-15.692, -3.536, 22.444]]}, "structure_relaxed_by_DFT": {"cell_angstrom": [[-5.952, 4.208, 0.0], [-5.952, -8.417, 0.0], [0.0, 0.0, 27.944]], "elements": ["Nb", "Nb", "Nb", "Nb", "Nb", "Nb", "O", "O", "O", "O", "O", "O", "Nb", "Nb", "Nb", "O", "O", "O", "Nb", "Nb", "Nb", "Nb", "Nb", "Nb", "O", "O", "O", "O", "O", "O", "Nb", "Nb", "Nb", "O", "O", "O", "Nb", "Nb", "Nb", "Nb", "Nb", "Nb", "O", "O", "O", "O", "O", "O", "Nb", "Nb", "Nb", "O", "O", "O", "Ag", "Ag", "Ag", "Ag", "Ag", "Ag", "Ag", "Ag", "Ag", "Ag", "Ag", "Ag", "Ag", "Ag", "Ag", "Ag", "Ag", "Ag", "Ag", "Ag", "Ag", "Ag", "Ag", "Ag", "Ag", "Ag", "Ag", "Ag", "Ag", "Ag", "Ag", "Ag", "Ag", "Ag", "Ag", "Ag", "Ag", "Ag", "Ag", "Ag", "Ag", "Ag", "Ag", "Ag"], "positions_angstrom": [[-4.476, -6.314, 5.609], [-4.476, 2.104, 5.609], [-4.476, -2.105, 5.609], [-7.428, -2.103, 5.612], [-7.428, -6.312, 5.612], [-7.428, 2.105, 5.612], [-7.453, -4.209, 5.503], [-1.502, -0.0, 5.503], [-7.453, -0.0, 5.503], [-10.401, -4.209, 5.5], [-4.45, -0.001, 5.5], [-4.45, -4.209, 5.5], [-8.928, -4.21, 6.93], [-2.976, -0.001, 6.93], [-8.928, -0.001, 6.93], [-5.951, -2.105, 7.029], [-5.951, -6.314, 7.029], [-5.951, 2.103, 7.029], [-7.44, -2.104, 8.488], [-7.44, -6.313, 8.488], [-1.488, -2.104, 8.488], [-4.464, -6.313, 8.488], [-4.464, 2.104, 8.488], [-4.464, -2.104, 8.488], [-10.416, -4.208, 8.488], [-4.464, 0.0, 8.488], [-4.464, -4.208, 8.488], [-7.44, -4.208, 8.488], [-1.488, 0.0, 8.488], [-7.44, 0.0, 8.488], [-5.951, -4.205, 9.956], [-0.002, -0.016, 9.956], [-5.952, 0.012, 9.958], [-8.928, -2.106, 9.947], [-2.974, 2.108, 9.949], [-2.98, -2.103, 9.967], [-10.382, -2.104, 11.534], [-4.45, 2.118, 11.527], [-4.424, -2.101, 11.578], [-7.462, -2.113, 11.532], [-7.478, -6.301, 11.542], [-1.527, -2.1, 11.563], [-7.412, -4.206, 11.462], [-1.445, 0.008, 11.473], [-7.412, 0.0, 11.463], [-10.455, -4.202, 11.467], [-4.494, 0.005, 11.471], [-4.509, -4.206, 11.474], [-8.934, -4.197, 12.825], [-2.973, 0.053, 12.81], [-8.929, -0.047, 12.805], [-5.966, -2.07, 12.753], [-5.949, -6.301, 12.723], [-5.948, 2.074, 12.749], [-8.452, -0.562, 15.4], [-11.696, 2.894, 15.128], [-9.012, 2.115, 14.772], [-10.547, -2.478, 14.901], [-7.889, -3.239, 15.255], [-11.145, 0.199, 15.121], [-12.818, -4.361, 15.169], [-10.136, -5.173, 15.215], [-13.426, -1.72, 14.872], [-12.287, -7.074, 15.106], [-15.528, -3.631, 15.384], [-9.668, 0.626, 17.614], [-6.915, -0.137, 17.622], [-10.196, 3.278, 17.609], [-11.833, -1.3, 17.429], [-9.144, -2.077, 17.636], [-12.356, 1.391, 17.59], [-13.952, -3.197, 17.631], [-11.273, -3.954, 17.542], [-14.513, -0.546, 17.596], [-13.468, -5.894, 17.508], [-10.761, -6.634, 17.626], [-10.821, 1.812, 19.984], [-8.116, 1.046, 19.984], [-5.411, 0.281, 19.984], [-12.986, -0.102, 19.984], [-10.28, -0.867, 19.984], [-7.575, -1.632, 19.984], [-15.15, -2.014, 19.984], [-12.444, -2.78, 19.984], [-9.739, -3.545, 19.984], [-14.609, -4.693, 19.984], [-11.903, -5.458, 19.984], [-8.657, -0.484, 22.336], [-11.903, 2.959, 22.336], [-9.198, 2.194, 22.336], [-10.821, -2.397, 22.336], [-8.116, -3.162, 22.336], [-11.362, 0.281, 22.336], [-12.986, -4.31, 22.336], [-10.28, -5.075, 22.336], [-13.527, -1.632, 22.336], [-12.444, -6.988, 22.336], [-15.691, -3.545, 22.336]]}, "notes_on_the_results": {"known_limit": "The work to part is the strained film's, while the metal's surface energy is the unstrained one. The contact angle, the cap on the work of adhesion and any interface energy therefore mix the two, and may be biased where the strain changes the film's area by over 5%, as it does in this cell. The size of that bias wasn't calculated. There is no Hubbard U, and no spin unless the metal is a magnet, so the oxide's metal ions at the cut face may be poorly described. "}, "run_times": ["search of a film's placings with PET-MAD (98 atoms): 54 s on 16 vCPUs (AMD EPYC).", "r²SCAN+rVV10 relaxation of a slab, 5 runs (44 to 98 atoms): 52 to 382 s each on 16 vCPUs (AMD EPYC, Intel Xeon)."]}